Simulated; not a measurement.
{"formula": "Fe12As5", "space_group": "R32", "property": "relaxed structure and formation energy", "method": {"name": "r²SCAN", "program": "dft", "known_error": "On magnetic metals in our tests, it missed measured formation enthalpies by 0.08 eV per atom and volumes by 2% on average. Its competing phases and elements may have used one too. Put on one zero, their energies agreed within 0.13 meV per atom in nine of ten, but about one magnetic run in fifty ended in another state."}, "notes": ["A learned potential took the relaxation's first steps, and DFT finished it. No distortion of lower symmetry was looked for, except any that an order of spins or orbitals brings, so the crystal may be unstable against one.", "The hull is built from a list of measured and predicted phases of these elements, in the same method. Most of those were relaxed by a learned potential and then loosely by DFT, which in a few left the potential's cell as it was.", "In our tests the cohesive energies of 22 transition metals missed by 0.4 eV per atom on average, and a compound carries its elements' errors in proportion.", "The states at the Fermi level are averaged over about 0.1 eV.", "A label such as Fe1 counts that element's sites, in the structure's order.", "Our list of phases has no other structure of this formula, so none was compared.", "r²SCAN puts the magnetic metals Cr, Fe and Co too low in energy beside many of their compounds, so one that has been made can seem unstable, most of all where that element is among its competing phases. In our tests, the formation energies of CoSb, Co₂P, Zr₂Co, HfCo₂, FeGe, FeSi and Cr₃Si lay about 0.1 to 0.2 eV per atom above measured ones, but those of Pt's alloys with Cr or Fe (CrPt₃, FePt, FePt₃ and Fe₃Pt) lay about as far below.", "r²SCAN can give a metal moments that are too large, or that the real one lacks, and can choose the wrong order."], "structure": {"cell": {"a": 6.783, "c": 16.659}, "sites": [["Fe", "3a", 0, 0, 0], ["Fe", "6c", 0, 0, 0.3851], ["Fe", "9e", 0.7621, 0, 0.5], ["Fe", "18f", 0.0175, 0.2695, 0.7541], ["As", "6c", 0, 0, 0.1415], ["As", "9d", 0.6549, 0, 0]], "relaxed_in": "r²SCAN", "before_relaxation": {"source": "a measured one from the Crystallography Open Database", "space_group": "R32", "cell": {"a": 6.786, "c": 16.301}, "sites": [["Fe", "3a", 0, 0, 0], ["Fe", "6c", 0, 0, 0.3817], ["Fe", "9e", 0.7638, 0, 0.5], ["Fe", "18f", 0.0272, 0.2764, 0.7516], ["As", "6c", 0, 0, 0.1459], ["As", "9d", 0.6478, 0, 0]]}}, "values": {"formation_energy_eV_per_atom": 0.002, "energy_above_hull_meV_per_atom": 72, "cohesive_energy_eV_per_atom": 4.13, "band_gap_eV": 0.0, "states_at_fermi_level_per_eV_per_atom": 0.45, "unenhanced_sommerfeld_coefficient_mJ_per_K2_per_mol_of_atoms": 1.06, "density_g_per_cm3": 7.84, "volume_Å3_per_atom": 13.01, "magnetic_order": "ferrimagnetic", "kind_of_order_is_decided_in_this_method": true, "net_moment_μB_per_formula_unit": 28.74, "dimensions_of_bonding": 3, "is_polar": false, "nearest_neighbours_Å": {"Fe–As": 2.34, "Fe–Fe": 2.45}, "neighbours": {"Fe1": "5 As (3 at 2.34 and 2 at 2.36 Å) and 6 Fe at 2.86 Å [FeAs₅ trigonal bipyramid]", "Fe2": "3 As at 2.38 Å and 9 Fe (3 at 2.50, 3 at 2.69 and 3 at 2.92 Å)", "Fe3": "10 Fe at 2.45 to 2.92 Å and 4 As (2 at 2.68 and 2 at 2.84 Å)", "Fe4": "10 Fe at 2.45 to 3.07 Å and 4 As at 2.47 to 2.62 Å [1 more As at 3.15 Å]", "As1": "10 Fe at 2.36 to 2.68 Å", "As2": "9 Fe at 2.34 to 2.84 Å"}, "lowest_mixture_of_other_formulas": [{"formula": "FeAs", "space_group": "Pnma", "share_of_atoms": 0.525, "formation_energy_eV_per_atom": -0.105, "structure_is_from": "the Materials Project"}, {"formula": "Fe14As", "space_group": "P-1", "share_of_atoms": 0.475, "formation_energy_eV_per_atom": -0.029, "structure_is_from": "our own calculations"}], "energy_above_that_mixture_meV_per_atom": 72}, "measured": ["Measured at an unlisted temperature: a = 6.786 Å and c = 16.301 Å (Maaref et al., Materials Research Bulletin, 1983; COD 1007246). The relaxed volume is 2.1% larger. In the measured cell, the relaxed fractional coordinates put every atom within 0.08 Å of its measured place.", "Measured on Fe12As5 (R3): volume 12.74 Å³/atom (diffraction)."], "notes_on_the_results": {"notes": ["The formation energy is relative to ferromagnetic bcc Fe and black As (not its usual form).", "The relaxed crystal is itself among the listed phases, one from the Materials Project, and the Materials Project or the COD lists a sample in its space group."]}, "run_times": {"relaxation_and_ground_state": ["r²SCAN single point (17 atoms, 50 k-points, spin-polarised): 1.8 min on 4 vCPUs (AMD EPYC).", "r²SCAN single point, 6 runs (17 atoms, 6×6×6 k-mesh, spin-polarised, light settings): 3.9 to 6.5 min each on 16 vCPUs (AMD EPYC), summing to 28 min.", "r²SCAN single point, 9 runs (17 atoms, 6×6×6 k-mesh, spin-polarised, light settings): 3.8 to 15 min each on 32 vCPUs, summing to 65 min.", "r²SCAN relaxation, 4 runs (17 atoms, spin-polarised): from 53 s (243 k-points, 6 steps) to 2.0 min (6×6×6 k-mesh, 9 steps) on 16 vCPUs (AMD EPYC), summing to 5.5 min.", "r²SCAN single point (17 atoms, 6×6×6 k-mesh, light settings): 28 s on 4 vCPUs (AMD EPYC).", "r²SCAN single point, 63 runs (spin-polarised): from 18 s to 92 s (both of those: 17 atoms, 6×6×6 k-mesh, light settings) on 16 vCPUs (AMD EPYC), summing to 47 min.", "r²SCAN single point, with its SCF unconverged, 8 runs (17 atoms, 6×6×6 k-mesh, spin-polarised, light settings): 6.5 to 11 min each on 16 vCPUs (AMD EPYC), summing to 65 min.", "r²SCAN single point with band energies (17 atoms, 432 k-points, bands at 111 k-points, spin-polarised): 83 s on 16 vCPUs (AMD EPYC).", "Together these used 74 vCPU-hours."]}}